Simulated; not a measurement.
{"formula": "Ce2IrIn8", "space_group": "P4/mmm", "property": "optical response and colour of a metal", "method": {"name": "r²SCAN", "program": "dft", "known_error": "In our tests on 21 metals, its reflectance near 633 nm missed the measured one by 4 percentage points in the median, but by 19 to 28 in copper, TiN and AuAl₂, and in an earlier test by 38 in VN."}, "notes": ["The spectrum is that of independent particles, without local fields or spin–orbit coupling. The free electrons' damping isn't calculated, but taken as 0.1 eV. The transitions between bands are smeared by 0.1 eV, and their lifetimes, which would smooth peaks and dips, are left out.", "A reflectance is a flat surface's at normal incidence, and the colour is that of its mirror reflection in daylight. They and ε are means over polarisations. The film is free-standing and has that mean ε, and the sunlight is AM1.5G. The sphere is far smaller than the wavelength, and a value for a range is a mean over photon energy.", "These are the figures of the magnetic order that is given, and can change much with that order. The plasma energy and colour can be far off if the moments are false. Correlation, which makes the electrons of a narrow f band heavier, is left out, so the real plasma energies are probably lower. r²SCAN misplaces the f levels of Ce, so the transitions from or to them are unreliable.", "The lowest plasmon is taken as the first energy at which ε₁ rises through zero with an ε₂ under 2, or under 5 if that zero is sharp. The strongest peak of energy loss can lie far higher. Over 8 eV ε₁ often grazes zero, so the plasmon can be many eV wide, and another zero could have counted. Its energy hasn't been tested against measurement.", "The remaining notes are on the crystal's structure and ground state.", "r²SCAN leaves the 4f electron of trivalent Ce at the Fermi level, which can make an insulator a metal. A partly filled 4f shell has several states in r²SCAN, and a calculation can end in one that is up to 0.1 eV per atom above the lowest.", "r²SCAN can give a metal moments that are too large, or that the real one lacks, and can choose the wrong order."], "structure": {"cell": {"a": 4.705, "c": 12.192}, "sites": [["Ce", "2g", 0, 0, 0.3063], ["Ir", "1a", 0, 0, 0], ["In", "2e", 0, 0.5, 0.5], ["In", "2h", 0.5, 0.5, 0.3057], ["In", "4i", 0, 0.5, 0.1204]], "relaxed_in": "r²SCAN", "starting_structure": "a measured one from the Crystallography Open Database"}, "values": {"unscreened_plasma_energy_of_free_electrons_eV": 3.45, "least_unscreened_plasma_energy_over_polarisations_eV": 2.28, "polarisation_of_plasmon_and_onset": "across c", "lowest_plasmon_eV": 12.06, "interband_onset_eV": null, "reflectance_percent": {"450 nm": 55, "550 nm": 59, "633 nm": 60, "650 nm": 60}, "permittivity_at_633_nm": {"ε1": -5.1, "ε2": 22}, "interband_ε2": {"0.5 eV": 65, "0.75 eV": 46, "1 eV": 42, "1.25 eV": 36, "1.5 eV": 30, "2 eV": 21, "3 eV": 11, "5 eV": 8.3}, "plasmonic_quality_−ε1/ε2_at_633_nm": 0.24, "colour_CIELAB": {"L*": 81, "a*": -1, "b*": 4, "C*": 4}, "sunlight_absorbed_by_an_opaque_piece_percent": 38, "daylight_through_a_10_nm_film_percent": 22, "width_of_hyperbolic_range_eV": 0.0, "absorption_of_a_small_sphere_in_water_um2_per_um3": {"400 to 700 nm": 17, "700 to 1350 nm": 4.5}, "mean_interband_ε2_from_800_to_2500_nm": 42}, "ground_state": {"method": "r²SCAN", "program": "dft", "energy_above_hull_meV_per_atom": 0, "magnetic_order": "antiferromagnetic"}, "notes_on_the_results": {"notes": ["The DFT code found the electrons' ground state again for the spectrum, with its own PAW datasets, at the structure that an earlier build had relaxed. The spectrum's ε₁ includes, at each photon energy, the part from the empty bands above those that are summed, and from the atoms' cores where their datasets allow that.", "The free electrons' plasma energy is 3.45 eV (3.9 across c and 2.3 along c). The plasmon is given for light polarised across c, where the crystal conducts best. With the transitions between bands, the lowest plasmon lies at 12.06 eV, where that polarisation's ε₁ rises through zero and ε₂, with the free electrons' part, is 0.45.", "For light polarised across c, the ε₂ of the transitions between bands is already over 1 at 0.3 eV, the lowest energy that is looked at, so no onset is given. A clear window, in which it stays under 1 just above the plasmon, is looked for only where the plasmon lies under 5 eV.", "At 633 nm, depending on the polarisation, it reflects 59% across c and 61% along c, a contrast of 2 points.", "The absorption of a small sphere of it in water has no strong, clear peak between 0.5 and 5 eV, but rises to 65 μm² per μm³ by 5 eV. The sphere's plasmon needs ε₁ near −3.5 and a small ε₂.", "From 0.31 eV to 1.11 eV, ε₁ is negative for one polarisation and positive for another. But to count as hyperbolic it has to be larger in size than ε₂ in both, and no such range is 0.05 eV wide. Within that stretch it comes nearest at 0.84 eV, where ε is −16 + 41i across c and 17 + 53i along c."]}, "run_times": {"this_property": ["r²SCAN single point with independent-particle optics (22 atoms, 196 k-points, 209 empty bands, k·p interpolation between 98 of the k-points, spin-polarised): 3.2 min on 16 vCPUs (Intel Xeon)."]}}